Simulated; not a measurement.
{"formula": "NaSi3BO8", "space_group": "P-1", "property": "the elastic constants, and the bulk, shear and Young's moduli", "method": {"name": "small strains, starting from the crystal as relaxed in revPBE+D3", "program": "our DFT code", "run_in": "revPBE+D3", "as_run": ["Our DFT code strained the relaxed crystal, in revPBE+D3."], "by_quantity": ["bulk modulus: revPBE+D3, Hill's mean"], "in_general": "The cell is strained slightly along each independent direction, its atoms are relaxed, and the elastic constants are read from the stresses, in the ground state's own method and magnetic order. The moduli are Hill's means for a dense polycrystal at 0 K. They say how a perfect crystal gives at first, and nothing of when it yields or breaks. Our DFT code, VASP or ABINIT gives the forces and stresses, and our own scripts fit the constants to them. Outside our DFT code they also relax the atoms, and they correct VASP's stress for its cutoff."}, "notes": ["Our DFT code strained the relaxed crystal, in revPBE+D3."], "structure": {"cell": {"a": 6.843, "b": 7.207, "c": 7.461, "alpha": 115.68, "beta": 100.62, "gamma": 106.69}, "sites": [["Na", "2i", 0.1319, 0.2643, 0.2489], ["Si", "2i", 0.2092, 0.8156, 0.197], ["Si", "2i", 0.3223, 0.8025, 0.6022], ["Si", "2i", 0.3544, 0.5426, 0.8175], ["B", "2i", 0.2226, 0.1731, 0.8518], ["O", "2i", 0.0042, 0.1424, 0.8717], ["O", "2i", 0.2029, 0.7061, 0.3491], ["O", "2i", 0.2164, 0.9425, 0.7557], ["O", "2i", 0.2334, 0.6482, 0.9801], ["O", "2i", 0.2701, 0.2725, 0.7229], ["O", "2i", 0.2766, 0.567, 0.6071], ["O", "2i", 0.3821, 0.3172, 0.0748], ["O", "2i", 0.4149, 0.0647, 0.3273]], "relaxed_in": "revPBE+D3", "starting_structure": "a measured one from the Crystallography Open Database"}, "values": {"bulk_modulus_in_GPa": 72, "shear_modulus_in_GPa": 47, "Young's_modulus_in_GPa": 116}, "notes_on_the_results": {"notes": ["Elastic constants in GPa (atoms relaxed under strains of about 1%, x along a and y in the plane of a and b): C₁₁ = 214, C₁₂ = 10.8, C₁₃ = 47.0, C₂₂ = 165, C₂₃ = 42.1, C₃₃ = 112, C₄₄ = 55.0, C₅₅ = 37.5, C₆₆ = 36.9, C₁₄ = 2.0, C₁₅ = 14.9, C₁₆ = 8.3, C₂₄ = −29.1, C₂₅ = 6.4, C₂₆ = −10.9, C₃₄ = −18.6, C₃₅ = 6.4, C₃₆ = 5.8, C₄₅ = −0.4, C₄₆ = 7.5, C₅₆ = −3.0.", "A polycrystal, by Hill's mean: bulk modulus 71.6 GPa, shear modulus 47.4 GPa, Young's modulus 116 GPa, Poisson's ratio 0.23."]}, "run_times": {"this_calculation": ["Our DFT code, revPBE+D3 relaxation in a fixed cell for the elastic constants, 13 runs (26 atoms, 64 k-points): from 11 s to 23 s (both of those: 5 steps) on 16 vCPUs, summing to 3.5 min."]}}